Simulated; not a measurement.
{"material": "amorphous Ta₅₇Nb₂₉Hf₁₄ oxide", "family": "optical oxide films and glasses", "design": {"base": "Ta", "second": "Nb", "second_percent": 29, "third": "Hf", "third_percent": 14, "fourth": null, "fourth_percent": 0}, "nominal_atomic_percent": {"Hf": 4.08, "Nb": 8.45, "O": 70.85, "Ta": 16.62}, "method": "One cell of this glass, which learned potentials quenched from the melt and DFT then relaxed. One cell's values scatter about the glass's. Springs kept the hot anions from pairing. So fast a quench leaves more disorder than a real glass has, and the composition may really crystallise or unmix. VASP then calculated the cells in r²SCAN+rVV10 at one k-point, without spin. A cell counts as relaxed if no force is over 0.15 eV/Å. A learned potential proposes how the ions follow a strain or a field, and directions in which it slides are pinned. That can leave one cell's modulus a fifth too high. The moduli are Voigt's averages, an upper bound. Neighbours are counted within 1.32 times the cation's usual distance to its three nearest anions, and their means are over the cations. The mean bond length averages each kind of bond's median. The formation energy is from the elements' crystals and molecules, whose runs had their own cutoff and k-meshes, with no correction. The electrons' responses are plain r²SCAN's. The spectrum is of independent electrons on a finer mesh, with the empty bands raised by HSE06's shift. Tauc's line is fitted where α is 30,000 to 200,000 per cm, and no gap is given where it ends well below the cells' lowest transitions. The index is at 633 nm, from ε∞ in a finite field, with that spectrum's dispersion.", "check_against_measurements": {"summary": "Against measurements on dense films and bulk glasses of oxides and oxynitrides, this method's mean error, and its root-mean-square error in a change, were: density 1% low and 5% (45 cases); Young's modulus 18% low and 21% (29 cases); index 1% high and 3% (34 cases); dielectric constant κ 3% low and 37% (76 cases); Tauc gap 13% low and 23% (31 cases, and 1 with no value). Over amorphous materials of all sorts, they were 1% high and 2% for 50 bond lengths, and 1% high and 13% for 53 coordination numbers. No formation energy or thermal conductivity was compared.", "properties": {"density": {"bar": "met", "least_change_taken_as_resolved": "12%"}, "Young's modulus": {"bar": "missed, with an error in a change of 21% (23% among films), against a bar of 11% and 64% for predicting no change", "least_change_taken_as_resolved": "26%"}, "refractive index": {"bar": "missed, with an error in a change of 4.1% among films, against a bar of 3.5% and 19% for predicting no change", "least_change_taken_as_resolved": "7%"}, "dielectric constant κ": {"bar": "missed, with an error in a change of 37% (45% among films), against a bar of 15% and 90% for predicting no change", "least_change_taken_as_resolved": "57%"}, "Tauc gap": {"bar": "missed, with an error in a change of 23%, against a bar of 9% and 39% for predicting no change", "least_change_taken_as_resolved": "26%"}, "mean bond length": {"bar": "missed, with an error in a change of 2.7% among films, against a bar of 2% and 22% for predicting no change", "least_change_taken_as_resolved": "4%"}, "mean coordination number": {"bar": "missed, with an error in a change of 13% (15% among films), against a bar of 10% and 69% for predicting no change", "least_change_taken_as_resolved": "17%"}}}, "atoms_in_the_cell": {"Hf": 4, "Nb": 9, "O": 73, "Ta": 17}, "density_g_per_cm3": 6.686, "youngs_modulus_gpa": 82.461, "mean_coordination": 5.9, "mean_bond_length_angstrom": 1.991, "formation_energy_ev_per_atom": -3.048, "static_dielectric_constant": 20.014, "refractive_index": 2.109, "tauc_gap_ev": 4.4, "bulk_modulus_gpa": 61.36, "shear_modulus_gpa": 32.312, "electronic_dielectric_constant": 4.254, "hse06_gap_between_levels_at_gamma_ev": 4.475, "failures": [], "structure_from_the_learned_potential": {"cubic_cell_side_angstrom": 11.371, "positions_angstrom": {"Hf": [[9.756, 0.011, 1.834], [10.107, 7.971, 0.435], [3.664, 9.715, 11.163], [4.12, 0.66, 5.081]], "Nb": [[0.514, 4.918, 10.235], [1.245, 0.829, 10.869], [4.692, 6.797, 6.874], [10.312, 4.767, 7.291], [2.778, 3.676, 0.512], [4.215, 0.694, 1.733], [7.045, 9.419, 10.689], [8.807, 9.932, 7.321], [9.259, 5.846, 4.56]], "O": [[1.913, 5.482, 0.8], [1.238, 3.595, 2.426], [2.923, 1.093, 3.391], [8.604, 7.571, 1.781], [5.108, 2.448, 5.264], [3.765, 8.751, 7.45], [1.387, 9.283, 7.995], [3.35, 7.764, 11.174], [8.12, 10.543, 2.75], [6.186, 1.397, 9.765], [7.618, 6.462, 3.967], [4.685, 3.061, 8.121], [8.269, 9.99, 5.559], [0.915, 3.223, 11.221], [6.328, 8.894, 3.737], [8.701, 2.1, 9.982], [6.292, 8.705, 0.878], [9.333, 0.246, 7.8], [8.888, 3.896, 4.58], [7.744, 1.19, 4.378], [3.18, 5.288, 7.137], [1.593, 6.567, 9.475], [6.837, 3.648, 0.047], [10.88, 5.86, 0.185], [9.942, 8.571, 7.811], [1.047, 7.098, 6.756], [4.232, 0.294, 11.087], [10.876, 10.556, 3.293], [10.299, 5.292, 2.899], [10.813, 3.661, 9.202], [3.071, 1.743, 6.625], [11.0, 0.827, 10.019], [5.264, 9.376, 9.775], [5.658, 10.769, 5.978], [8.429, 8.252, 10.514], [8.944, 5.791, 6.5], [2.368, 1.463, 9.523], [5.831, 1.505, 1.276], [5.912, 6.089, 1.979], [5.498, 5.209, 6.138], [11.287, 8.405, 10.26], [10.325, 1.91, 3.111], [6.062, 8.053, 6.836], [7.251, 9.864, 8.405], [0.286, 1.478, 7.558], [9.436, 3.094, 7.246], [4.088, 3.583, 2.058], [2.642, 3.846, 5.265], [0.278, 0.817, 1.325], [0.209, 9.548, 5.782], [0.935, 4.127, 7.141], [2.891, 10.565, 5.693], [6.993, 3.61, 2.724], [4.431, 0.003, 8.271], [10.099, 9.878, 0.715], [11.131, 5.207, 5.5], [10.071, 7.59, 4.459], [4.152, 2.832, 10.871], [1.585, 5.945, 3.817], [1.797, 8.617, 4.17], [7.644, 11.08, 11.222], [8.506, 1.694, 1.46], [10.702, 6.015, 8.706], [3.881, 10.226, 1.696], [0.128, 7.684, 2.107], [3.274, 7.2, 5.595], [4.423, 5.196, 0.078], [2.505, 1.671, 1.089], [4.698, 6.552, 8.817], [5.332, 0.145, 3.491], [0.805, 1.759, 4.752], [2.489, 4.466, 9.97], [1.822, 10.444, 10.9]], "Ta": [[7.308, 1.783, 11.242], [4.346, 1.641, 9.392], [8.501, 2.541, 3.396], [10.027, 1.872, 8.661], [6.98, 10.664, 4.178], [1.753, 5.602, 5.743], [5.31, 9.826, 7.679], [1.026, 1.838, 2.822], [3.466, 6.21, 10.179], [11.35, 8.93, 4.019], [0.296, 7.897, 8.56], [1.355, 2.384, 6.39], [0.589, 5.82, 2.238], [5.747, 4.269, 1.478], [6.929, 7.592, 2.489], [2.107, 8.96, 6.131], [4.323, 3.705, 6.388]]}}, "structure_relaxed_by_dft": {"cubic_cell_side_angstrom": 11.29, "positions_angstrom": {"Hf": [[9.596, 11.282, 1.765], [10.016, 7.865, 0.447], [3.849, 9.528, 0.009], [4.127, 0.701, 5.084]], "Nb": [[0.498, 4.892, 10.145], [1.26, 0.609, 10.847], [4.7, 6.78, 6.801], [10.223, 4.697, 7.229], [2.706, 3.619, 0.487], [4.196, 0.748, 1.778], [7.043, 9.46, 10.561], [8.768, 9.836, 7.228], [9.115, 5.845, 4.551]], "O": [[1.872, 5.444, 0.747], [1.163, 3.593, 2.397], [2.907, 1.147, 3.403], [8.404, 7.532, 1.667], [5.137, 2.474, 5.24], [3.729, 8.673, 7.369], [1.358, 9.274, 7.928], [3.329, 7.653, 11.062], [8.029, 10.374, 2.7], [6.152, 1.26, 9.742], [7.493, 6.49, 3.914], [4.718, 3.049, 8.13], [8.202, 9.841, 5.48], [0.861, 3.187, 11.125], [6.125, 8.85, 3.676], [8.66, 2.068, 9.861], [6.056, 8.751, 0.773], [9.342, 0.223, 7.649], [8.779, 3.894, 4.62], [7.725, 1.145, 4.337], [3.197, 5.289, 7.125], [1.591, 6.509, 9.376], [6.837, 3.688, 11.265], [10.761, 5.782, 0.207], [9.854, 8.455, 7.747], [1.053, 7.075, 6.706], [4.267, 0.227, 11.092], [10.76, 10.54, 3.261], [10.141, 5.26, 2.88], [10.73, 3.609, 9.108], [3.103, 1.791, 6.617], [10.938, 0.67, 9.939], [5.235, 9.34, 9.661], [5.642, 10.718, 5.924], [8.343, 8.233, 10.413], [8.85, 5.77, 6.488], [2.376, 1.357, 9.544], [5.778, 1.687, 1.276], [5.791, 6.013, 1.927], [5.527, 5.197, 6.104], [11.198, 8.315, 10.205], [10.257, 1.951, 3.092], [6.075, 8.052, 6.792], [7.233, 9.881, 8.368], [0.413, 1.445, 7.57], [9.443, 2.989, 7.12], [3.962, 3.553, 2.06], [2.664, 3.842, 5.235], [0.231, 0.78, 1.305], [0.166, 9.48, 5.716], [0.959, 4.141, 7.111], [2.862, 10.538, 5.654], [6.949, 3.642, 2.699], [4.379, 0.043, 8.146], [10.074, 9.762, 0.726], [11.034, 5.177, 5.46], [9.963, 7.561, 4.417], [4.144, 2.778, 10.845], [1.551, 5.908, 3.777], [1.787, 8.591, 4.1], [7.752, 11.038, 11.258], [8.451, 1.753, 1.454], [10.632, 5.956, 8.654], [3.848, 10.205, 1.876], [0.092, 7.611, 2.107], [3.266, 7.138, 5.509], [4.39, 5.118, 0.033], [2.432, 1.618, 1.096], [4.761, 6.531, 8.736], [5.329, 0.251, 3.471], [0.791, 1.737, 4.736], [2.458, 4.386, 9.857], [1.933, 10.204, 10.953]], "Ta": [[7.288, 1.833, 11.153], [4.324, 1.588, 9.347], [8.432, 2.561, 3.394], [10.043, 1.797, 8.603], [6.909, 10.563, 4.153], [1.748, 5.581, 5.692], [5.27, 9.751, 7.645], [0.982, 1.816, 2.798], [3.465, 6.125, 10.03], [11.243, 8.889, 3.93], [0.302, 7.857, 8.492], [1.375, 2.398, 6.349], [0.538, 5.716, 2.214], [5.659, 4.156, 1.422], [6.746, 7.55, 2.417], [2.08, 8.917, 6.053], [4.344, 3.699, 6.391]]}}, "run_times": ["melt and quench on the learned potential PET-MAD-S 1.6 (with VASP's single points, to correct its pressure), 4 runs (96 to 103 atoms): 5,832 to 7,157 s each on 4 vCPUs (AMD EPYC).", "r²SCAN+rVV10 relaxation in VASP, 6 runs (96 to 103 atoms): 646 to 1,594 s each on 16 vCPUs (AMD EPYC, Intel Xeon).", "r²SCAN response to a field in VASP, 4 runs (96 to 103 atoms): 1,952 to 3,382 s each on 16 vCPUs (AMD EPYC, Intel Xeon).", "r²SCAN+rVV10 force constants in VASP, 4 runs (96 to 103 atoms): 590 to 1,075 s each on 16 vCPUs (AMD EPYC, Intel Xeon).", "r²SCAN+rVV10 elastic constants in VASP, 6 runs (96 to 103 atoms): 838 to 2,617 s each on 16 vCPUs (AMD EPYC, Intel Xeon).", "HSE06 levels in VASP, 4 runs (96 to 103 atoms): 260 to 424 s each on 16 vCPUs (AMD EPYC, Intel Xeon).", "r²SCAN optical spectrum in VASP, 4 runs (96 to 103 atoms): 716 to 1,285 s each on 16 vCPUs (AMD EPYC, Intel Xeon).", "r²SCAN response to a field in VASP (again, by damped steps, as the Born charges had missed their sum rule) (96 atoms): 4,606 s on 16 vCPUs (AMD EPYC).", "melt and quench on the learned potential PET-MAD-S 1.6, 2 runs (96 atoms): 5,453 to 7,516 s each on 4 vCPUs (AMD EPYC)."]}